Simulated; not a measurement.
{"formula": "Cr3Co3B8", "space_group": "Pmm2", "property": "electric field gradients and quadrupole couplings", "method": {"name": "r²SCAN", "program": "dft", "known_error": "In our tests on 74 crystals, none a known magnet or with a U, 83 quadrupole couplings lay typically 10% from the measured ones, but small ones can be far off, and in four salts with nearly degenerate d orbitals Fe's Mössbauer splittings were mostly 1.6 to 3 times too large."}, "notes": ["The gradients are for atoms at rest. Vzz is the tensor's principal value of largest size. A coupling is the size of eQVzz/h, for the isotope's tabulated quadrupole moment Q (Stone, IAEA, INDC(NDS)-0833, 2021). A site's number counts its element's sites in the structure's order.", "The remaining notes are on the crystal's structure and ground state.", "r²SCAN puts the magnetic metals Cr, Fe and Co too low in energy beside many of their compounds, so one that has been made can seem unstable, most of all where that element is among its competing phases."], "caution": "Some of these results are doubtful; see the notes after them.", "values": {"sites": {"Cr1": {"Vzz_1e21_V_per_m2": -3.08, "asymmetry": 0.5, "isotope": "53Cr", "quadrupole_coupling_size_MHz": 11.2, "highest_NQR_line_MHz": 5.82}, "Cr2": {"Vzz_1e21_V_per_m2": 1.5, "asymmetry": 0.6, "isotope": "53Cr", "quadrupole_coupling_size_MHz": 5.45, "highest_NQR_line_MHz": 2.88}, "Cr3": {"Vzz_1e21_V_per_m2": 3.35, "asymmetry": 0.52, "isotope": "53Cr", "quadrupole_coupling_size_MHz": 12.2, "highest_NQR_line_MHz": 6.34}, "Co1": {"Vzz_1e21_V_per_m2": -0.88, "asymmetry": 0.16, "isotope": "59Co", "quadrupole_coupling_size_MHz": 8.89, "highest_NQR_line_MHz": 1.9}, "Co2": {"Vzz_1e21_V_per_m2": -1.03, "asymmetry": 0.73, "isotope": "59Co", "quadrupole_coupling_size_MHz": 10.5, "highest_NQR_line_MHz": 2.12}, "Co3": {"Vzz_1e21_V_per_m2": 1.03, "asymmetry": 0.3, "isotope": "59Co", "quadrupole_coupling_size_MHz": 10.4, "highest_NQR_line_MHz": 2.21}, "B1": {"Vzz_1e21_V_per_m2": 0.26, "asymmetry": 0.82, "Vzz_axis": "along a", "isotope": "11B", "quadrupole_coupling_size_MHz": 0.258, "highest_NQR_line_MHz": 0.143}, "B2": {"Vzz_1e21_V_per_m2": 0.34, "asymmetry": 0.09, "Vzz_axis": "along a", "isotope": "11B", "quadrupole_coupling_size_MHz": 0.338, "highest_NQR_line_MHz": 0.169}, "B3": {"Vzz_1e21_V_per_m2": -0.25, "asymmetry": 0.68, "Vzz_axis": "along c (towards a neighbouring B)", "isotope": "11B", "quadrupole_coupling_size_MHz": 0.243, "highest_NQR_line_MHz": 0.13}, "B4": {"Vzz_1e21_V_per_m2": 0.19, "asymmetry": 0.92, "Vzz_axis": "along b", "isotope": "11B", "quadrupole_coupling_size_MHz": 0.183, "highest_NQR_line_MHz": 0.103}, "B5": {"Vzz_1e21_V_per_m2": 0.41, "asymmetry": 0.7, "Vzz_axis": "along b", "isotope": "11B", "quadrupole_coupling_size_MHz": 0.401, "highest_NQR_line_MHz": 0.216}, "B6": {"Vzz_1e21_V_per_m2": -0.19, "asymmetry": 0.82, "Vzz_axis": "along c (towards a neighbouring B)", "isotope": "11B", "quadrupole_coupling_size_MHz": 0.187, "highest_NQR_line_MHz": 0.103}, "B7": {"Vzz_1e21_V_per_m2": 0.47, "asymmetry": 0.29, "Vzz_axis": "along c", "isotope": "11B", "quadrupole_coupling_size_MHz": 0.459, "highest_NQR_line_MHz": 0.233}, "B8": {"Vzz_1e21_V_per_m2": -0.25, "asymmetry": 0.86, "Vzz_axis": "along b", "isotope": "11B", "quadrupole_coupling_size_MHz": 0.247, "highest_NQR_line_MHz": 0.138}}}, "structure": {"cell": {"a": 2.917, "b": 2.952, "c": 12.413}, "sites": [["Cr", "1a", 0, 0, 0], ["Cr", "1b", 0, 0.5, 0.1894], ["Cr", "1c", 0.5, 0, 0.6818], ["Co", "1a", 0, 0, 0.3712], ["Co", "1d", 0.5, 0.5, 0.5001], ["Co", "1d", 0.5, 0.5, 0.8631], ["B", "1a", 0, 0, 0.5351], ["B", "1a", 0, 0, 0.8284], ["B", "1b", 0, 0.5, 0.6124], ["B", "1b", 0, 0.5, 0.7514], ["B", "1c", 0.5, 0, 0.1198], ["B", "1c", 0.5, 0, 0.2588], ["B", "1d", 0.5, 0.5, 0.0394], ["B", "1d", 0.5, 0.5, 0.3357]], "relaxed_in": "r²SCAN", "starting_structure": "a calculated one, made by putting other elements into a structure from the Materials Project or the Crystallography Open Database and relaxing it with the learned potential PET-OMat"}, "ground_state": {"method": "r²SCAN", "program": "dft", "energy_above_hull_meV_per_atom": 25, "magnetic_order": "ferrimagnetic", "kind_of_order_is_decided_in_this_method": false}, "notes_on_the_results": {"notes": ["By Löwdin's projections, B2's p orbital along the axis of Vzz holds 0.88 electrons, and the two across it 0.89 each on average; B5's p orbital along the axis of Vzz holds 0.82 electrons, and the two across it 0.89 each on average; B7's p orbital along the axis of Vzz holds 0.87 electrons, and the two across it 0.87 each on average. These counts move charge from anions to cations, so they compare only between sites with like neighbours, and to about 0.03 electron. In our tests an imbalance of under 0.2 electron followed the gradient poorly.", "At Cr1, Cr2, Cr3, Co1, Co2 and Co3, a coarser mesh of k-points may change the gradient by up to a quarter, or by 0.04 × 10²¹ V/m² where it is small.", "The gradients are those of the magnetic state, whose order, uneven filling of the orbitals or slight distortion can give a site a gradient or an asymmetry that the structure's symmetry forbids. Where it makes a site's atoms differ, the largest is given. Vzz runs from +3.25 to +3.35 at Cr3. An NQR line leaves out the hyperfine field of that order, which would split it.", "Where the asymmetry is near 1, Vzz's sign and axis say little.", "The remaining notes are on the crystal's structure and ground state.", "The magnetic order is undecided, since the lowest states are too close to rank with confidence. DFT often gives a metal weak moments that the real one lacks, so this one's may not be real."]}, "run_times": {"this_property": ["r²SCAN single point with electric field gradients, 2 runs (28 atoms, spin-polarised): 2.1 min (252 k-points) and 3.4 min (468 k-points) on 16 vCPUs (AMD EPYC).", "r²SCAN single point (28 atoms, 432 k-points, spin-polarised): 3.5 min on 16 vCPUs (AMD EPYC).", "Together these used 2.4 vCPU-hours."]}}